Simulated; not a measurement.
{"formula": "Mg3NiIr2In3", "space_group": "P-62m", "property": "Bader charges", "method": {"name": "r²SCAN, with Bader's analysis of the density", "program": "our DFT code", "known_error": "In our tests on over 100 crystals, our DFT code's and VASP's mean charges of an element differed by 0.01 e in the median, and by about 0.3 e at most, in perchlorates, where our DFT code's match a calculation with all the electrons."}, "notes": ["A Bader charge is not an oxidation state: in a salt it's usually smaller, and in an alloy it also counts how the atoms share the space.", "Our own script averages the atoms' charges, and gives any maximum of the density on a bond between two like atoms of a non-metal or metalloid to those atoms.", "Electrons between the atoms, as in an electride, count as an atom's unless the density has a maximum there.", "The values leave out spin–orbit coupling."], "values": {"mean_charges_e": {"Mg": 1.6, "Ni": -0.82, "Ir": -2.02, "In": 0.02}, "mean_basin_volumes_Å3": {"Mg": 5.8, "Ni": 17.3, "Ir": 29.4, "In": 20.9}}, "structure": {"cell": {"a": 7.582, "c": 3.135}, "sites": [["Mg", "3f", 0.3912, 0, 0], ["Ni", "1a", 0, 0, 0], ["Ir", "2d", "1/3", "2/3", 0.5], ["In", "3g", 0.7234, 0, 0.5]], "relaxed_in": "r²SCAN", "starting_structure": "a calculated one from the Alexandria database"}, "ground_state": {"method": "r²SCAN", "program": "our DFT code", "energy_above_hull_meV_per_atom": 73, "magnetic_order": "none"}, "run_times": {"this_property": ["Our DFT code, r²SCAN single point with Bader charges (9 atoms, 784 k-points): 37 s on 4 vCPUs (AMD EPYC)."]}}